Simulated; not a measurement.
{"formula": "PbMnI4", "space_group": "C2/m", "property": "Bader charges", "method": {"name": "r²SCAN+U+rVV10 (U = 1.7 eV on Mn), with Bader's analysis of the density", "program": "our DFT code", "known_error": "In our tests on over 100 crystals, our DFT code's and VASP's mean charges of an element differed by 0.01 e in the median, and by about 0.3 e at most, in perchlorates, where our DFT code's match a calculation with all the electrons."}, "notes": ["Sites are numbered by element in the order of the structure's list, and are given only where an element's atoms differ by 0.05 e or more.", "A Bader charge is not an oxidation state: in a salt it's usually smaller, and in an alloy it also counts how the atoms share the space.", "Our own script averages the atoms' charges, and gives any maximum of the density on a bond between two like atoms of a non-metal or metalloid to those atoms.", "The values leave out spin–orbit coupling.", "The remaining notes are on the crystal's structure and ground state.", "In our tests on five chlorides and bromides, the gap in r²SCAN with a U was up to 1.5 eV too narrow.", "With spin–orbit coupling a gap in r²SCAN+U+rVV10 is usually too narrow, so it needn't be nearer the real one than the gap without.", "r²SCAN+U+rVV10 can choose the wrong magnetic order, or give one to a crystal that really has none."], "values": {"mean_charges_e": {"Pb": 0.98, "Mn": 1.22, "I": -0.55}, "charges_of_unlike_sites_e": {"I1": -0.58, "I2": -0.52}, "mean_basin_volumes_Å3": {"Pb": 26.4, "Mn": 14.1, "I": 47.2}}, "structure": {"cell": {"a": 15.674, "b": 4.316, "c": 7.731, "beta": 118}, "sites": [["Pb", "2a", 0, 0, 0], ["Mn", "2d", 0, 0.5, 0.5], ["I", "4i", 0.1228, 0, 0.7645], ["I", "4i", 0.3712, 0, 0.6772]], "relaxed_in": "r²SCAN+U+rVV10 (U = 1.7 eV on Mn)", "starting_structure": "a calculated one from the Alexandria database"}, "ground_state": {"method": "r²SCAN+U+rVV10", "program": "our DFT code", "energy_above_hull_meV_per_atom": 21, "magnetic_order": "antiferromagnetic"}, "run_times": {"this_property": ["Our DFT code, r²SCAN+U+rVV10 single point with Bader charges (12 atoms, 120 k-points, spin-polarised): 60 s on 16 vCPUs (Intel Xeon)."]}}